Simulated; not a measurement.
{"formula": "Cs2BaOsO6", "space_group": "Fm-3m", "property": "refractive index and optical absorption", "method": {"name": "r²SCAN by independent particles, moved to HSE06's gap, without excitons, local fields, phonons or spin–orbit coupling", "program": "dft", "known_error": "In our tests on 54 crystals with direct gaps over 1.2 eV, it missed the refractive index measured below the gap by 3% on average, while Abbe numbers were about a quarter too high, and absorption near the edge was often only half the measured."}, "notes": ["If p, d or f levels of Os form a band edge, spin–orbit coupling mixes them, which can brighten a weak or forbidden transition, though not one that parity forbids.", "The onsets share the error of HSE06's gap. In our tests on 13 compounds of Ru, Rh or Os without moments, to which it gave under 2.3 eV, HSE06's gap was always wider than the measured one, by 0.35 eV on average.", "The remaining notes are on the crystal's structure and ground state.", "The gap in r²SCAN is typically 20 to 30% too narrow, by our tests."], "caution": "Some of these results are doubtful; see the notes after them.", "values": {"refractive_index_at_long_wavelengths": 2.24, "electronic_permittivity": 5.03, "refractive_index_at_589_nm": 2.45, "abbe_number": null, "onset_of_direct_absorption_at_1_per_μm_eV": 2.69, "onset_above_band_gap_eV": 0.41, "onset_of_direct_absorption_at_10_per_μm_eV": 3.05, "direct_absorption_at_589_nm_per_μm": 0, "efficiency_of_an_ideal_solar_cell_0.5_μm_thick_by_direct_absorption_percent": 8.1}, "structure": {"cell": {"a": 9.008}, "sites": [["Cs", "8c", 0.25, 0.25, 0.25], ["Ba", "4a", 0, 0, 0], ["Os", "4b", 0.5, 0.5, 0.5], ["O", "24e", 0.2943, 0, 0]], "relaxed_in": "r²SCAN", "starting_structure": "a guess, made by putting other elements into another crystal's structure, and relaxing or resizing it with learned potentials"}, "ground_state": {"method": "r²SCAN", "program": "dft", "energy_above_hull_meV_per_atom": 0, "magnetic_order": "none"}, "notes_on_the_results": {"notes": ["Every transition is moved up by 0.86 eV, which makes the least direct gap 2.30 eV, as in HSE06. That is also its band gap, to within 0.02 eV.", "The transition across r²SCAN's least direct gap, at X, is forbidden or nearly so: its Kane energy 2|p|²/m is under 0.01 eV. The first transition at that point whose mean Kane energy is 1 eV or more lies 1.01 eV higher.", "Direct absorption that is under 1 per μm, but can still matter in a thick piece, begins at the least direct gap of 2.30 eV.", "Up to 9 eV, the mean ε₂, smoothed by 0.1 eV, has peaks of 18 at 3.8 eV, 2.3 at 5.2 eV and 5.1 at 8.3 eV.", "The index rises by 0.2436 from 656 to 486 nm, for an Abbe number of 6.0, which doesn't count, since the crystal absorbs at or near those wavelengths.", "Sunlight (AM1.5G) offers 9.3 mA/cm² above the band gap of 2.28 eV, of which a film 500 nm thick on a mirror, with no reflection at its front, absorbs 4.5. With only the radiative loss of a perfect absorber with that gap, a film's efficiency would be 8.1%."]}, "run_times": {"this_property": ["HSE06 single point with band energies (10 atoms, 5×5×5 k-mesh, bands at 3 k-points): 25 s on 16 vCPUs (Intel Xeon).", "r²SCAN single point with independent-particle optics (10 atoms, 5×5×5 k-mesh, 87 bands, k·p interpolation between the k-points): 45 s on 4 vCPUs (Intel Xeon).", "r²SCAN single point with independent-particle optics (10 atoms, 5×5×5 k-mesh, 1 k-point for the optics, 25 empty bands): 19 s on 4 vCPUs (Intel Xeon).", "Together these used 11 vCPU-minutes."]}}